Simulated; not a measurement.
{"formula": "Pb2Nb2O3(SeO3)4", "space_group": "C2/c", "property": "relaxed structure and ground state", "method": {"name": "BLYP", "program": "dft", "in_general": "The crystal is relaxed with density functional theory in a plane-wave PAW code, using BLYP, a GGA functional, with spin. DFT starts from a learned potential's guess (PET-MAD or PET-OMat) where that lies near the starting structure, and from the starting structure too where the guess goes far. A few collinear magnetic orders are tried wherever a moment survives, and the relaxation keeps the starting symmetry unless such an order lowers it. All this is at 0 K, for perfectly ordered crystals, without zero-point energy, spin–orbit coupling, a Hubbard U or long-range dispersion forces.", "caveats": ["Spin–orbit coupling, which is left out, may narrow this gap. In our tests on 186 insulators with lead, pooled over methods from PBE and r²SCAN to hybrids and G₀W₀, it took 0.3 eV off the gap in the median, and up to 1.4."]}, "values": {"volume_Å3_per_atom": 17.35, "density_g_per_cm3": 4.81, "formation_energy_eV_per_atom": -1.512, "band_gap_eV": 2.89, "least_direct_gap_eV": 2.92, "magnetic_order": "none"}, "structure": {"cell": {"a": 27.34, "b": 7.344, "c": 7.972, "beta": 94.23}, "sites": [["Pb", "8f", 0.2056, 0.1041, 0.3201], ["Nb", "8f", 0.0702, 0.4924, 0.2363], ["Se", "8f", 0.0806, 0.0894, 0.5155], ["Se", "8f", 0.1874, 0.3955, 0.9344], ["O", "4e", 0, 0.4972, 0.25], ["O", "8f", 0.074, 0.2365, 0.6908], ["O", "8f", 0.075, 0.2325, 0.3388], ["O", "8f", 0.0739, 0.4282, 0.0197], ["O", "8f", 0.1413, 0.0374, 0.5323], ["O", "8f", 0.1473, 0.4966, 0.2838], ["O", "8f", 0.2172, 0.2402, 0.8172], ["O", "8f", 0.2318, 0.4333, 0.4488]], "relaxed_in": "BLYP", "starting_structure": "a measured one from the Crystallography Open Database", "before_relaxation": {"space_group": "C2/c", "cell": {"a": 26.493, "b": 7.001, "c": 7.686, "beta": 94.5}, "sites": [["Pb", "8f", 0.2024, 0.1119, 0.3125], ["Nb", "8f", 0.071, 0.4913, 0.2371], ["Se", "8f", 0.0787, 0.0733, 0.5139], ["Se", "8f", 0.1888, 0.391, 0.938], ["O", "4e", 0, 0.4969, 0.25], ["O", "8f", 0.074, 0.2281, 0.6875], ["O", "8f", 0.0751, 0.2215, 0.3364], ["O", "8f", 0.0747, 0.4265, 0.0152], ["O", "8f", 0.1396, 0.0171, 0.532], ["O", "8f", 0.1481, 0.4935, 0.2856], ["O", "8f", 0.2171, 0.2339, 0.8131], ["O", "8f", 0.2345, 0.4374, 0.4517]]}}, "measured": ["Measured at an unlisted temperature: a = 26.493 Å, b = 7.001 Å, c = 7.686 Å and β = 94.50° (Li et al., Inorganic Chemistry, 2010; COD 4315915). The relaxed volume is 12.3% larger. In the measured cell, the relaxed fractional coordinates put every atom within 0.15 Å of its measured place."], "notes_on_the_results": {"notes": ["Relaxed Pb₂Nb₂O₃(SeO₃)₄: space group C2/c, 46 atoms in the primitive cell, 17.35 Å³ per atom, 4.81 g/cm³", "Neighbours: Pb has 6 O at 2.43 to 2.97 Å [1 more O at 3.10 Å]. Nb has 6 O at 1.80 to 2.33 Å [NbO₆ octahedron, uneven bonds, angles 81 to 101°]. Se1 and Se2 have 3 O at 1.70 to 1.79 Å [SeO₃ trigonal pyramid]. O1 has 2 Nb at 1.93 Å (178° apart). O2, O3 and O6 have 1 Se at 1.75 to 1.79 Å and 1 Nb at 2.03 to 2.11 Å (Se–O–Nb 134 to 150°). O4 has 2 Nb at 1.80 and 2.33 Å (150° apart). O5 has 1 Se at 1.70 Å and 2 Pb at 2.58 and 2.97 Å. O7 and O8 have 1 Se at 1.72 to 1.75 Å and 2 Pb at 2.43 to 2.70 Å. The shortest Nb–Nb distance is 3.86 Å.", "Formation energy: −1.512 eV per atom, from fcc Pb (space group Fm-3m), bcc Nb (space group Im-3m), trigonal Se (space group P3_121) and O₂ molecules.", "Magnetism: no moments survive from a start with parallel spins.", "Band gap (BLYP): 2.89 eV, indirect, from the zone-boundary point k = (0.5, 0.5, 0) to Γ. The least direct gap is 2.92 eV, at Γ. Spin–orbit coupling, which is left out, may narrow this gap. In our tests on 186 insulators with lead, pooled over methods from PBE and r²SCAN to hybrids and G₀W₀, it took 0.3 eV off the gap in the median, and up to 1.4. Here k is in the reciprocal axes of the conventional cell."]}, "run_times": {"this_calculation": ["The learned potential PET-MAD, first guess at the structure, which DFT may not use (46 atoms): 17 s on 4 vCPUs (AMD EPYC).", "BLYP single point, 2 runs (46 atoms): 14 s (60 k-points) and 27 s (15 k-points, spin-polarised) on 16 vCPUs.", "BLYP relaxation (46 atoms, 15 k-points, 11 steps): 92 s on 16 vCPUs (AMD EPYC).", "BLYP single point with band energies, 2 runs (46 atoms, 15 k-points): 19 s (bands at 38 k-points) and 23 s (bands at 20 k-points) on 16 vCPUs.", "Together these used 48 vCPU-minutes."]}}